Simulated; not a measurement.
{"formula": "BaRhIn3Sn", "space_group": "Pmma", "property": "Bader charges", "method": {"name": "r²SCAN, with Bader's analysis of the density", "program": "our DFT code", "known_error": "In our tests on over 100 crystals, our DFT code's and VASP's mean charges of an element differed by 0.01 e in the median, and by about 0.3 e at most, in perchlorates, where our DFT code's match a calculation with all the electrons."}, "notes": ["Sites are numbered by element in the order of the structure's list, and are given only where an element's atoms differ by 0.05 e or more.", "A Bader charge is not an oxidation state: in a salt it's usually smaller, and in an alloy it also counts how the atoms share the space.", "Our own script averages the atoms' charges, and gives any maximum of the density on a bond between two like atoms of a non-metal or metalloid to those atoms.", "Electrons between the atoms, as in an electride, count as an atom's unless the density has a maximum there.", "The values leave out spin–orbit coupling."], "structure": {"cell": {"a": 8.753, "b": 4.44, "c": 8.043}, "sites": [["Ba", "2e", 0.25, 0, 0.3963], ["Rh", "2e", 0.25, 0, 0.8301], ["In", "2a", 0, 0, 0], ["In", "4j", 0.0725, 0.5, 0.708], ["Sn", "2f", 0.25, 0.5, 0.0574]], "relaxed_in": "r²SCAN", "starting_structure": "a calculated one, made by putting other elements into a structure from the Materials Project or the Crystallography Open Database and relaxing it with the learned potential PET-OMat"}, "values": {"mean_charges_e": {"Ba": 1.21, "Rh": -0.99, "In": 0.02, "Sn": -0.28}, "charges_of_unlike_sites_e": {"In1": 0.29, "In2": -0.11}, "mean_basin_volumes_Å3": {"Ba": 28.5, "Rh": 22.1, "In": 26.1, "Sn": 27.3}}, "ground_state": {"method": "r²SCAN", "program": "our DFT code", "energy_above_hull_meV_per_atom": 56, "magnetic_order": "none"}, "run_times": {"this_property": ["Our DFT code, r²SCAN single point with Bader charges (12 atoms, 300 k-points): 21 s on 16 vCPUs (AMD EPYC)."]}}